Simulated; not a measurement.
{"film": "Mo", "face": "Mo(321)", "precursor": "MoCp(CO)2(NO)", "co_reactants": ["O2", "H2"], "abbreviations": {"CpH": "cyclopentadiene, C5H6", "Cp": "cyclopentadienyl, C5H5"}, "about": "A calculated cycle of thermal atomic layer deposition (ALD), in growth on one face of the film itself, so it says nothing of nucleation on another material. Its values are calculated, and use a measurement only where they say so. The precursor and the process may never have been tried, and volatility wasn't calculated. * marks an adsorbed species, (g) a gas and (s) a solid. Formulas show which atoms are joined, and no multiple bonds.", "caveat": "In rev-vdW-DF2's tests of this slab with Cl, CO and an adatom, a finer k-mesh than the energies' moved an energy of adsorption by up to 0.02 eV (0.9%), a wider cell (where the site was the same) by 0.010 eV (0.5%), and more held layers by 0.007 eV (0.4%), where the percentages are of those energies' mean size.", "series": ["Thermal ALD on Mo(321) with O2 and then H2, in which the metal's precursor changes", "Thermal ALD on Mo(321) from MoCp(CO)2(NO), in which the co-reactant changes", "Thermal ALD from MoCp(CO)2(NO) and O2 and then H2, in which the film or its face changes"], "conditions": "MoCp(CO)2(NO) at 10 Pa for 2 s, then O2 at 100 Pa for 10 s, then H2 at 100 Pa for 10 s, each followed by 5 s in vacuum.", "method": {"slab": "The slab was cut from the crystal at rev-vdW-DF2's lattice (a = 3.149 Å), and is 8.2 Å thick, with its lowest 45% of atoms held. It has narrow (110) terraces, between close-packed steps.", "dft": "Plane-wave PAW DFT in our DFT code. Each adsorbed fragment and each step was calculated alone on a slab about 11 to 14 Å wide. Learned potentials proposed poses and paths, and rev-vdW-DF2 gave the structures and the adsorbates' harmonic vibrations. r²SCAN+rVV10, optB88-vdW and RPBE are single points on those. optB88-vdW is close kin to rev-vdW-DF2, so their agreement shows little. RPBE has no dispersion, and can leave a molecule unbound on those structures, which acts as a false barrier to its landing, so its kinetics means little for bulky precursors.", "network": "The steps were listed by rule: the loss of each ligand, the scissions of small fragments, chosen transfers of H and of ligands, and the ways to volatile products. A step outside that list may be faster. A metal complex or silane that any of our cycles doses is taken only in the pose in which it lands, even where a step makes it on the face. Some have a form that is lower by 0.2 to about 2 eV, so such a step can be far too slow. A larger ligand breaks down only by the one or two routes that a rough search with the learned potential PET-MAD found easiest, and takes H in one order. That choice matters: for one Ru precursor, adding other cycles' carbon fragments cut the growth 7 to 600 times, and the precursor's own deposition thousands of times.", "rates": "Harmonic transition-state theory, on the adsorbates' own modes less a saddle's lowest, with those under 50 cm⁻¹ raised to that, and ideal gases with their full entropy. There's no tunnelling, and equivalent paths count once. Diffusion and a molecule's landing in its adsorbed state are assumed to have no barrier. An atom joins or leaves a solid, with no barrier, as a bare adatom. On a flat face a lone one usually lies well above the solid, so the last ligand may leave more easily at a real step or island. A metal atom can also do so with one of the face's O, as at a kink, and in a further run with one halogen. Either can give etching, which may or may not be real. Where DFT's layers of a compound film's own elements, or of Al or Zn, gather into islands, atoms also pass straight between those and the solids, which can speed etching as well as growth, though a step's values are a lone adatom's. Other atoms first have to leave theirs.", "simulation": "Our own mean-field rate equations, with 15 sites a nm² and nothing fitted to measurements, ran from the clean face for up to 100 cycles. Residues can go on building up for thousands, so even a growth that isn't marked as still changing may later fall, or stop. By-products never return, one with a metal, Si or B but no C or H leaves no faster than its vapour pressure in that functional allows (where it isn't also a reactant, and the calculated solids and 100 Pa of O2 can make it up; RPBE's is often many powers of ten above the others', and can give false etching), and the face keeps its structure. In a cycle, residues stay on top and block the face, and a solid that their chemical potentials favour is only noted. The precursor was also run by itself, on the steps that all its cycles on this face share, and once more with its metal's carbides, nitrides, oxides and phosphides free to grow and one atomic layer of the film within reach. Any carbon of its own can also become graphite, with no barrier, in a third such run, and in no other. In those three its own O, and its N except on a nitride, are crowded as its other fragments are. No other solid has a surface of its own, so the model can miss the growth of an oxide that ends a real window. The cycles ended sooner only where they repeated exactly, or were very slow to integrate. Any others are marked as still changing if their deposit varied by over 5% plus 0.005 atoms a nm² in the last 30, unless they swing. A swing's mean can depend on the time steps. Bare foreign adatoms that are under 1e-20 a site name no solid, unless the face also holds islands of them, or bare carbon chains.", "crowding": "A fragment's binding weakens as in DFT's layers of it, or of one with the same two or more atoms other than H, and steeply beyond the densest, which a small cell can make too sharp for a large ligand. Any other, and NH3, is raised by the layer's spreading pressure times its van der Waals footprint, and if it's volatile by at most its binding. Any attraction in DFT's layers is left out, unless single atoms gather into islands. A gas with a calculated vapour pressure counts as volatile above 1e-4 Pa, a sharp switch that can itself start or stop the growth. Only this cycle's own layers lend their curves, so another cycle on this face may crowd the same fragment differently. A molecule that may lie on top of the layer takes almost no room, so one that evaporates slowly can pile up past a layer. A metal complex's saddle is raised as its reactants are, and any other by the mean of its two sides. There are no hydrogen bonds between unlike species, so NH3 and H2O are hindered too much. In 5678 of our rev-vdW-DF2 calculations of a fragment or a saddle in a layer of another, made after this rule was chosen, the mean rise was 0.52 eV, and 0.80 eV by this rule, whose mean error was 0.50 eV (77% of the rises' mean size). 40% of those layers were of O, CO, Cl or F, and 75% on pure metals. A full layer can jam, since a step's products need their whole size in it, which can give a false lack of growth. Growth can be very sensitive to those sizes: making one residue 7% smaller cut one cycle's a hundredfold, and giving fragments that differ only in H their own sizes, in place of one, moved some onsets by over 200 K, in several functionals alike. The model also assumes that H crowds only H, that bare metal atoms crowd only each other, that a co-reactant's own O, N, halogen, Si, B, Al or Zn species crowd only each other (but for O beside a halide or oxide precursor), and that all the rest crowd each other. In DFT's layers those groups do crowd each other. The assumption stands in for a real layer's defects and for reactions on top of it, so the groups' amounts can add up to more than a real face holds. One further run has a single group. Where a layer was calculated in two cells, and its lone fragment binds more strongly in the wider one than in the narrower, that gain is left out, as is any smaller repulsion."}, "checks_against_measurements": ["This model missed our pass mark against published processes (70% of each outcome right, and temperatures within 50 K, better than guessing their median and 75% in order). So did an earlier version, whose cases guided its changes. It ran at its own doses, on flat faces, and is fitted to no case, but wasn't built blind to any. Growth counted, self-limited or not, at any temperature that the paper tried, unless one foreign solid stayed favoured. The figures are rev-vdW-DF2's. Its new cases are too few for a pass. Of 6 processes that grew the metal, it grew it in 3, but all of those are just old cases with one more dose. In 6 that grew an oxide or a nitride, it grew no metal, but nothing else either. For 7 precursors, its temperatures of decomposition were a mean 219 K from the published ones (42% of the absolute temperature; +162 K with its sign), or 120 K (23%; +40 K) if their carbon can become graphite, against 85 K for guessing their median. Many of the published ones are only upper bounds, and one is disputed. On the old cases, which are no test of the changes, it grew the metal in 19 of the 24 that did (RPBE in 4, and rev-vdW-DF2 in 2 if every adsorbate crowds every other), and wrongly in 3 of the 11 that didn't. It was off by 78 K (16%; +58 K) in 18 lowest reported temperatures of growth, against 47 K for guessing, and by 267 K (50%; +255 K) in 8 of decomposition, or 126 K (24%; +37 K) with graphite, against 86 K. Temperatures outside 50 to 650 °C count as those ends, and without graphite 9 of the 15 precursors didn't decompose below 650 °C. Most of the processes that grew the metal burn the ligands of Ru, Rh or Ir, and none confirms the model's growth from a chloride, or of a silicide or an aluminide.", "Against the tabulated enthalpies of 26 whole reactions of 12 precursors (halides, carbonyls and RuO₄), for each molecule of precursor, the mean absolute error was 1.57 eV (47% of the mean size) in rev-vdW-DF2, 1.59 (47%) in r²SCAN+rVV10, 1.94 (57%) in optB88-vdW and 1.76 (52%) in RPBE. Every one was too far uphill in every method, so the methods' spread doesn't show this error. VASP repeated three of them in all but RPBE, and was a further 0.05 to 0.36 eV uphill (2% to 13% of the error). In rev-vdW-DF2, 93 differences between them of over 0.3 eV (5.1 on average) were 15% off, and 95% had the right sign. So rev-vdW-DF2 missed our pass mark (0.5 eV and 15%). For 3 that burn two precursors' ligands, the mean absolute error was 5.53 eV (8.9% of the mean size) in rev-vdW-DF2, 4.46 (7.1%) in r²SCAN+rVV10, 5.67 (9.1%) in optB88-vdW and 4.88 (7.8%) in RPBE. So rev-vdW-DF2 missed our pass mark (the same).", "Against 15 barriers of small molecules on Ru, Rh, Ir and NiAl, derived from measurements (three are those of functionals that match molecular beams, one of them RPBE), the mean absolute error was 0.41 eV (46% of the mean size) in rev-vdW-DF2, 0.50 (55%) in r²SCAN+rVV10, 0.35 (39%) in optB88-vdW and 0.16 (18%) in RPBE. On average rev-vdW-DF2 put the 7 from the gas 0.56 eV (77%) too low, the 5 splittings on the surface 0.29 eV (31%) too low and the 3 recombinations 0.28 eV (22%) too high. In rev-vdW-DF2, 29 differences between them of over 0.2 eV (0.87 on average) were 58% off, and 86% had the right sign. So rev-vdW-DF2 missed our pass mark (0.2 eV and 25%, with differences under 50% off and 85% right in sign). RPBE met it. Trends between faces are barely tested. No measured case had a halogen, a precursor or a large ligand, or was on Mo or a silicide.", "Against 9 binding energies of H, O and small molecules on Ru, Rh and Ir, derived from measurements, the mean absolute error was 0.33 eV (29% of the mean size) in rev-vdW-DF2, 0.49 (43%) in r²SCAN+rVV10, 0.33 (29%) in optB88-vdW and 0.29 (25%) in RPBE. In rev-vdW-DF2, all of them were too strong. RPBE's error is mostly that of NH₃ and two alkanes, which it binds too weakly or not at all. In rev-vdW-DF2, 7 differences between them of over 0.2 eV (0.61 on average) were 25% off, and 100% had the right sign. So rev-vdW-DF2 missed our pass mark (0.2 eV and 25%, with differences under 50% off and 85% right in sign). Trends between faces are barely tested. No measured case had a halogen, a precursor or a large ligand, or was on Mo or a compound."], "this_network": {"fragments": 84, "steps": {"with a saddle": 140, "with no saddle on their lowest proposed path": 3, "with an estimated top": 6}, "layers": 19}, "how_steps_are_given": "Each functional's list is the reaction energy and the barrier (electronic, in eV), and log10 of the rate constant per second at 200, 300 and 400 °C. All are for the bare face, and count from reactants that lie apart, so crowding changes them. A rate is the constant times each reactant's coverage, and a landing's is for one site at its dose's pressure. The bonds and the prefactor are rev-vdW-DF2's, and the prefactor goes with the electronic barrier at 300 °C. The lists of fastest steps rank only scissions, chosen transfers and desorption, and not additions or most other reverse steps, which may be faster.", "cycle": {"simulation": "rev-vdW-DF2's at 350 °C", "outcome": "self-limited growth", "its last cycle's balance for each Mo atom, to two figures, without traces but with side reactions, which an endless supply of gas can make huge": "MoCp(CO)2(NO)(g) + 3.5 O2(g) → Mo(s) + 3.1 CO2(g) + 0.38 HCN(g) + 3.5 CO(g) + 2 H2(g) + 0.31 N2(g) + 0.3 H2O(g)", "route": "One closed route along that cycle's net flows, for one unit of Mo. Others run beside it, so its net reaction needn't be the balance. On balance this route takes up no H2.", "net": {"reaction": "MoCp(CO)2(NO)(g) + 3 O2(g) → Mo(s) + 3 CO2(g) + HCN(g) + 3 CO(g) + 2 H2(g)", "electronic energy, and free energy at 200, 300 and 400 °C with each gas at 1 bar, in eV": {"rev-vdW-DF2": [-8.91, -12.69, -13.37, -14.05], "r²SCAN+rVV10": [-8.57, -12.35, -13.03, -13.71], "optB88-vdW": [-9.12, -12.9, -13.58, -14.26], "RPBE": [-9.24, -13.02, -13.7, -14.38]}, "agreement": "The functionals agree on the sign at 300 °C, where they differ by up to 0.67 eV, or 5% of its mean size.", "by_other_methods": {"about": "Enthalpy at 298 K, partly from measurement. The gases and the solid's free atoms are in each method, in Gaussians, with rev-vdW-DF2's vibrations. The atoms condense by their elements' measured enthalpies of sublimation (CRC Handbook, 2000), and a compound forms from its elements in rev-vdW-DF2. It has no spin–orbit coupling, whose lowering of a heavy atom would put deposition further downhill. No rate or simulation uses it. Against the tabulated enthalpies of 12 reductions of gaseous halides and oxides by H₂, the mean absolute error was 0.46 eV (20% of the mean size) in ωB97M-V, 0.55 (23%) in ωB97M(2) and 0.35 (15%) in CCSD(T). So ωB97M-V missed our pass mark (0.5 eV and 15%). On the 26 reactions by which the slabs' methods were checked, the mean absolute error was 0.72 eV (21% of the mean size) in ωB97M-V, 0.85 (25%) in ωB97M(2) and 0.32 (9.4%) in CCSD(T). On the 3 that burn ligands, the mean absolute error was 1.68 eV (2.7% of the mean size) in ωB97M-V, 1.68 (2.7%) in ωB97M(2) and 0.32 (2.1%) in CCSD(T) (on the 1 that gave a value). No scored case had Rh or Ir.", "enthalpy_at_25_°C_eV": {"CCSD(T)": -12.07, "ωB97M-V": -12.4, "ωB97M(2)": -11.46}}}, "doses": [{"dose": "MoCp(CO)2(NO)", "sum": "MoCp(CO)2(NO)(g) → Mo(s) + HCN(g) + 3 CO(g) + 2 H2(g) + 3/2 C2*", "steps": [{"step": "MoCp(CO)2(NO)(g) → MoCp(CO)2(NO)*", "rev-vdW-DF2": [-6.31, 0.0, 3.7, 3.7, 3.6], "r²SCAN+rVV10": [-7.08, 0.0, 3.7, 3.7, 3.6], "optB88-vdW": [-6.07, 0.0, 3.7, 3.7, 3.6], "RPBE": [-3.28, 0.0, 3.7, 3.7, 3.6]}, {"step": "MoCp(CO)2(NO)* → MoCp(CO)(NO)* + CO*", "rev-vdW-DF2": [-0.23, 0.49, 8.0, 8.9, 9.5], "r²SCAN+rVV10": [-0.27, 0.58, 7.1, 8.1, 8.9], "optB88-vdW": [-0.18, 0.49, 8.0, 8.9, 9.6], "RPBE": [-0.33, 0.47, 8.2, 9.1, 9.7], "bonds_at_the_saddle": "Mo–C 2.65 Å", "log10_prefactor": 13.2}, {"step": "MoCp(CO)(NO)* → MoCp(CO)* + NO*", "rev-vdW-DF2": [-0.29, 0.48, 8.0, 8.9, 9.5], "r²SCAN+rVV10": [-0.33, 0.46, 8.2, 9.0, 9.6], "optB88-vdW": [-0.28, 0.46, 8.2, 9.0, 9.6], "RPBE": [-0.56, 0.34, 9.4, 10.1, 10.5], "bonds_at_the_saddle": "Mo–N 2.73 Å", "log10_prefactor": 13.1}, {"step": "MoCp(CO)* → Mo(Cp)* + CO*", "rev-vdW-DF2": [0.47, 0.77, 6.1, 7.2, 8.0], "r²SCAN+rVV10": [0.53, 0.83, 5.4, 6.6, 7.5], "optB88-vdW": [0.65, 0.95, 4.2, 5.6, 6.7], "RPBE": [0.91, 1.31, 0.3, 2.4, 3.9], "bonds_at_the_saddle": "Mo–C 2.83 Å", "log10_prefactor": 13.9}, {"step": "Mo(Cp)* → Mo(cyclo[CCHCHCHCH])* + H*", "rev-vdW-DF2": [-0.52, 0.48, 9.5, 10.2, 10.7], "r²SCAN+rVV10": [-0.58, 0.54, 8.8, 9.7, 10.2], "optB88-vdW": [-0.55, 0.51, 9.2, 9.9, 10.5], "RPBE": [-0.54, 0.54, 8.9, 9.7, 10.3], "bonds_at_the_saddle": "C–H 1.61 Å", "log10_prefactor": 14.4}, {"step": "Mo(cyclo[CCHCHCHCH])* → Mo* + cyclo[CCHCHCHCH]*", "rev-vdW-DF2": [0.09, 0.52, 6.5, 7.6, 8.4], "r²SCAN+rVV10": [0.08, 0.54, 6.3, 7.5, 8.3], "optB88-vdW": [-0.08, 0.36, 8.2, 9.0, 9.6], "RPBE": [-0.39, 0.11, 10.9, 11.3, 11.5], "bonds_at_the_saddle": "Mo–C 2.69 Å", "log10_prefactor": 12.2}, {"step": "cyclo[CCHCHCHCH]* → CHCHCHCHC*", "rev-vdW-DF2": [-0.5, 1.06, 3.4, 5.1, 6.3], "r²SCAN+rVV10": [-0.57, 1.11, 2.9, 4.7, 6.0], "optB88-vdW": [-0.32, 1.24, 1.4, 3.5, 4.9], "RPBE": [0.07, 1.59, -2.3, 0.4, 2.3], "bonds_at_the_saddle": "C–C 1.92 Å", "log10_prefactor": 14.4}, {"step": "CHCHCHCHC* → CHCHC* + C2H2*", "rev-vdW-DF2": [-0.55, 0.79, 5.2, 6.6, 7.6], "r²SCAN+rVV10": [-0.65, 0.81, 5.0, 6.4, 7.4], "optB88-vdW": [-0.61, 0.78, 5.3, 6.7, 7.6], "RPBE": [-0.88, 0.73, 5.9, 7.2, 8.1], "bonds_at_the_saddle": "C–C 1.94 Å", "log10_prefactor": 13.6}, {"step": "CHCHC* → CHC* + CH*", "rev-vdW-DF2": [-0.34, 0.89, 4.5, 6.1, 7.2], "r²SCAN+rVV10": [-0.42, 0.95, 3.9, 5.5, 6.7], "optB88-vdW": [-0.24, 1.05, 2.9, 4.7, 6.0], "RPBE": [-0.14, 1.14, 2.0, 3.9, 5.4], "bonds_at_the_saddle": "C–C 1.87 Å", "log10_prefactor": 13.9}, {"step": "C2H2* → CHC* + H*", "rev-vdW-DF2": [-0.31, 0.71, 7.3, 8.4, 9.2], "r²SCAN+rVV10": [-0.37, 0.75, 6.9, 8.1, 8.9], "optB88-vdW": [-0.28, 0.79, 6.4, 7.7, 8.6], "RPBE": [-0.19, 0.89, 5.4, 6.8, 7.9], "bonds_at_the_saddle": "C–H 1.55 Å", "log10_prefactor": 14.6}, {"step": "CHC* → C2* + H*", "times": "2", "rev-vdW-DF2": [-0.21, 0.73, 6.6, 7.7, 8.6], "r²SCAN+rVV10": [-0.31, 0.73, 6.5, 7.7, 8.5], "optB88-vdW": [-0.24, 0.76, 6.2, 7.4, 8.3], "RPBE": [-0.24, 0.77, 6.1, 7.3, 8.2], "bonds_at_the_saddle": "C–H 1.43 Å", "log10_prefactor": 14.1}, {"step": "NO* → N* + O*", "note": "Its lowest proposed path had no saddle. Any further barrier is the height of a pose on that path over the lowest one.", "rev-vdW-DF2": [-3.27, 0.0, 13.0, 13.1, 13.1], "r²SCAN+rVV10": [-3.51, 0.0, 13.0, 13.1, 13.1], "optB88-vdW": [-3.3, 0.0, 13.0, 13.1, 13.1], "RPBE": [-3.1, 0.0, 12.9, 12.9, 12.9], "log10_prefactor": 13.1}, {"step": "C2* + O* → CCO*", "times": "1/2", "rev-vdW-DF2": [1.62, 1.89, -7.2, -3.7, -1.3], "r²SCAN+rVV10": [1.78, 2.08, -9.2, -5.4, -2.7], "optB88-vdW": [1.64, 1.9, -7.4, -3.8, -1.4], "RPBE": [1.56, 1.85, -6.9, -3.4, -1.0], "bonds_at_the_saddle": "C–O 1.71 Å", "log10_prefactor": 12.9}, {"step": "CCO* → CO* + C*", "times": "1/2", "rev-vdW-DF2": [0.04, 0.85, 4.3, 5.8, 6.9], "r²SCAN+rVV10": [0.06, 0.98, 2.9, 4.7, 6.0], "optB88-vdW": [0.04, 0.85, 4.3, 5.8, 6.9], "RPBE": [0.0, 0.85, 4.3, 5.9, 6.9], "bonds_at_the_saddle": "C–C 1.98 Å", "log10_prefactor": 13.3}, {"step": "CH* → C* + H*", "rev-vdW-DF2": [-0.18, 0.76, 6.0, 7.2, 8.1], "r²SCAN+rVV10": [-0.26, 0.78, 5.8, 7.1, 8.0], "optB88-vdW": [-0.19, 0.8, 5.6, 6.9, 7.9], "RPBE": [-0.2, 0.76, 6.0, 7.2, 8.1], "bonds_at_the_saddle": "C–H 1.55 Å", "log10_prefactor": 13.9}, {"step": "C* + N* → CN*", "rev-vdW-DF2": [0.22, 1.32, -1.1, 1.4, 3.1], "r²SCAN+rVV10": [0.23, 1.45, -2.4, 0.3, 2.2], "optB88-vdW": [0.23, 1.33, -1.1, 1.4, 3.1], "RPBE": [0.24, 1.38, -1.7, 0.9, 2.7], "bonds_at_the_saddle": "C–N 2.05 Å", "log10_prefactor": 13.0}, {"step": "CN* + H* → HCN*", "rev-vdW-DF2": [0.42, 0.97, 2.9, 4.7, 5.9], "r²SCAN+rVV10": [0.51, 1.06, 1.9, 3.9, 5.2], "optB88-vdW": [0.43, 1.03, 2.2, 4.1, 5.4], "RPBE": [0.35, 1.03, 2.2, 4.1, 5.4], "bonds_at_the_saddle": "C–H 1.46 Å", "log10_prefactor": 13.2}, {"step": "HCN* → HCN(g)", "rev-vdW-DF2": [3.2, 3.2, -16.6, -10.7, -6.6], "r²SCAN+rVV10": [3.5, 3.5, -19.8, -13.4, -8.9], "optB88-vdW": [3.05, 3.05, -15.0, -9.4, -5.5], "RPBE": [2.45, 2.45, -8.6, -4.1, -1.0], "log10_prefactor": 17.4}, {"step": "C* + O* → CO*", "times": "1/2", "rev-vdW-DF2": [1.35, 1.9, -6.9, -3.4, -0.9], "r²SCAN+rVV10": [1.5, 2.06, -8.6, -4.8, -2.1], "optB88-vdW": [1.36, 1.9, -6.9, -3.4, -0.9], "RPBE": [1.21, 1.83, -6.2, -2.8, -0.4], "bonds_at_the_saddle": "C–O 1.81 Å", "log10_prefactor": 13.3}, {"step": "CO* → CO(g)", "times": "3", "rev-vdW-DF2": [2.23, 2.23, -7.3, -3.2, -0.4], "r²SCAN+rVV10": [2.42, 2.42, -9.3, -4.9, -1.8], "optB88-vdW": [2.12, 2.12, -6.1, -2.3, 0.4], "RPBE": [1.59, 1.59, -0.5, 2.4, 4.4], "log10_prefactor": 16.4}, {"step": "2 H* → H2*", "times": "2", "rev-vdW-DF2": [1.09, 1.13, 1.6, 3.8, 5.3], "r²SCAN+rVV10": [1.22, 1.23, 0.1, 2.6, 4.3], "optB88-vdW": [1.1, 1.15, 1.4, 3.6, 5.1], "RPBE": [1.1, 1.13, 1.5, 3.7, 5.2], "bonds_at_the_saddle": "H–H 1.11 Å", "log10_prefactor": 13.7}, {"step": "H2* → H2(g)", "times": "2", "rev-vdW-DF2": [0.44, 0.44, 10.3, 11.0, 11.5], "r²SCAN+rVV10": [0.57, 0.57, 8.9, 9.9, 10.5], "optB88-vdW": [0.41, 0.41, 10.6, 11.3, 11.8], "RPBE": [0.27, 0.27, 12.1, 12.5, 12.8], "log10_prefactor": 14.9}, {"step": "Mo* → Mo(s)", "reaction_energy_eV": {"rev-vdW-DF2": -0.52, "r²SCAN+rVV10": -0.58, "optB88-vdW": -0.5, "RPBE": -0.5}}]}, {"dose": "O2", "sum": "3 O2(g) + 3/2 C2* → 3 CO2(g)", "steps": [{"step": "O2(g) → O2*", "times": "3", "rev-vdW-DF2": [-3.82, 0.0, 5.2, 5.1, 5.1], "r²SCAN+rVV10": [-3.92, 0.0, 5.2, 5.1, 5.1], "optB88-vdW": [-3.86, 0.0, 5.2, 5.1, 5.1], "RPBE": [-3.13, 0.0, 5.2, 5.1, 5.1]}, {"step": "O2* → 2 O*, with no saddle by assumption", "times": "3", "note": "Many starts of O2* fell apart as they relaxed on the learned potential PET-MAD, so the simulation lets it split and rejoin with no saddle, beside any path that has one. DFT didn't test that.", "reaction_energy_eV": {"rev-vdW-DF2": -4.68, "r²SCAN+rVV10": -4.94, "optB88-vdW": -4.68, "RPBE": -4.44}}, {"step": "C2* + O* → CCO*", "times": "3/2", "values": "as above"}, {"step": "CCO* → CO* + C*", "times": "3/2", "values": "as above"}, {"step": "C* + O* → CO*", "times": "3/2", "values": "as above"}, {"step": "CO* + O* → CO2*", "times": "3", "rev-vdW-DF2": [1.21, 1.62, -5.1, -2.0, 0.1], "r²SCAN+rVV10": [1.28, 1.73, -6.2, -3.0, -0.7], "optB88-vdW": [1.2, 1.6, -4.9, -1.9, 0.2], "RPBE": [1.24, 1.69, -5.8, -2.6, -0.4], "bonds_at_the_saddle": "C–O 1.65 Å", "log10_prefactor": 12.2}, {"step": "CO2* → CO2(g)", "times": "3", "rev-vdW-DF2": [2.07, 2.07, -5.6, -1.8, 0.9], "r²SCAN+rVV10": [2.34, 2.34, -8.4, -4.1, -1.1], "optB88-vdW": [2.05, 2.05, -5.3, -1.5, 1.1], "RPBE": [1.08, 1.08, 5.0, 7.0, 8.3], "log10_prefactor": 16.5}]}]}, "competing_reactions": {"fastest_steps_of_each_reactant_and_ligand": {"MoCp(CO)2(NO)*": [{"step": "MoCp(CO)2(NO)* → MoCp(CO)2* + NO*", "note": "Its top isn't a converged saddle, but is held where a learned potential's was.", "rev-vdW-DF2": [-0.19, 0.59, 8.1, 9.1, 9.9], "r²SCAN+rVV10": [-0.25, 0.64, 7.5, 8.6, 9.5], "optB88-vdW": [-0.11, 0.6, 7.9, 9.0, 9.8], "RPBE": [-0.42, 0.5, 9.0, 9.9, 10.5], "log10_prefactor": 14.3}, {"step": "MoCp(CO)2(NO)* → MoCp(CO)(NO)* + CO*", "values": "as above"}, {"step": "MoCp(CO)2(NO)* → Mo(cyclo[CCHCHCHCH])(CO)2(NO)* + H*", "rev-vdW-DF2": [-0.55, 1.18, 2.0, 3.9, 5.2], "r²SCAN+rVV10": [-0.69, 1.33, 0.4, 2.5, 4.1], "optB88-vdW": [-0.39, 1.32, 0.5, 2.6, 4.2], "RPBE": [-0.39, 1.38, -0.1, 2.1, 3.7], "bonds_at_the_saddle": "C–H 1.51 Å", "log10_prefactor": 14.2}, {"step": "MoCp(CO)2(NO)* → MoCp(CO)2(NO)(g)", "rev-vdW-DF2": [6.31, 6.31, -46.7, -34.9, -26.6], "r²SCAN+rVV10": [7.08, 7.08, -54.8, -41.6, -32.3], "optB88-vdW": [6.07, 6.07, -44.1, -32.7, -24.8], "RPBE": [3.28, 3.28, -14.4, -8.2, -3.9], "log10_prefactor": 20.6}], "O2*": [{"step": "O2* → 2 O*", "note": "Its lowest proposed path had no saddle. Any further barrier is the height of a pose on that path over the lowest one.", "rev-vdW-DF2": [-4.68, 0.0, 13.0, 13.1, 13.1], "r²SCAN+rVV10": [-4.94, 0.0, 13.0, 13.1, 13.1], "optB88-vdW": [-4.68, 0.0, 13.0, 13.1, 13.1], "RPBE": [-4.44, 0.0, 13.0, 13.1, 13.1], "log10_prefactor": 13.1}, {"step": "O2* → O2(g)", "rev-vdW-DF2": [3.82, 3.82, -23.7, -16.7, -11.8], "r²SCAN+rVV10": [3.92, 3.92, -24.7, -17.6, -12.6], "optB88-vdW": [3.86, 3.86, -24.1, -17.1, -12.1], "RPBE": [3.13, 3.13, -16.4, -10.7, -6.7], "log10_prefactor": 16.9}], "H2*": [{"step": "H2* → 2 H*", "rev-vdW-DF2": [-1.09, 0.04, 13.0, 13.1, 13.1], "r²SCAN+rVV10": [-1.22, 0.01, 13.0, 13.1, 13.1], "optB88-vdW": [-1.1, 0.05, 13.0, 13.1, 13.1], "RPBE": [-1.1, 0.03, 13.0, 13.1, 13.1], "bonds_at_the_saddle": "H–H 1.11 Å", "log10_prefactor": 13.4}, {"step": "H2* → H2(g)", "values": "as above"}], "(Cp)*": [{"step": "(Cp)* → cyclo[CCHCHCHCH]* + H*", "rev-vdW-DF2": [-0.28, 0.66, 6.9, 8.0, 8.7], "r²SCAN+rVV10": [-0.35, 0.7, 6.6, 7.7, 8.4], "optB88-vdW": [-0.29, 0.69, 6.7, 7.7, 8.5], "RPBE": [-0.28, 0.68, 6.7, 7.8, 8.6], "bonds_at_the_saddle": "C–H 1.63 Å", "log10_prefactor": 13.8}, {"step": "(Cp)* + O* → cyclo[CCHCHCHCH]* + OH*", "rev-vdW-DF2": [0.5, 1.18, 1.3, 3.3, 4.7], "r²SCAN+rVV10": [0.5, 1.25, 0.5, 2.7, 4.2], "optB88-vdW": [0.49, 1.21, 0.9, 3.0, 4.5], "RPBE": [0.38, 1.09, 2.3, 4.1, 5.4], "bonds_at_the_saddle": "C–H 1.55 Å, H–O 1.20 Å", "log10_prefactor": 13.7}], "CO*": [{"step": "CO* → C* + O*", "rev-vdW-DF2": [-1.35, 0.55, 7.0, 7.9, 8.6], "r²SCAN+rVV10": [-1.5, 0.56, 6.8, 7.8, 8.5], "optB88-vdW": [-1.36, 0.54, 7.1, 8.0, 8.7], "RPBE": [-1.21, 0.62, 6.2, 7.3, 8.1], "bonds_at_the_saddle": "C–O 1.81 Å", "log10_prefactor": 12.8}, {"step": "CO* → CO(g)", "values": "as above"}], "NO*": [{"step": "NO* → N* + O*", "values": "as above"}, {"step": "NO* → NO(g)", "rev-vdW-DF2": [3.62, 3.62, -21.2, -14.6, -9.9], "r²SCAN+rVV10": [3.75, 3.75, -22.6, -15.7, -10.9], "optB88-vdW": [3.57, 3.57, -20.7, -14.1, -9.6], "RPBE": [2.92, 2.92, -13.7, -8.4, -4.7], "log10_prefactor": 17.3}]}, "the_precursor_alone": {"about": "One dose and purge of the precursor on the clean face at 400 °C, in rev-vdW-DF2's simulation.", "gases_given_off_less_taken_up_per_nm2": {"CO(g)": 8.9, "H2(g)": 7.2, "MoCp(CO)2(NO)(g)": -3.0, "N2(g)": 1.1, "HCN(g)": 0.86}, "left_on_each_nm2": {"C2*": 4.2, "C*": 3.1, "O*": 0.2}, "one_of_its_routes": "MoCp(CO)2(NO)(g) → Mo(s) + 3 CO(g) + 5/2 H2(g) + 1/2 N2(g) + 2 C2*", "steps": [{"step": "MoCp(CO)2(NO)(g) → MoCp(CO)2(NO)*", "values": "as above"}, {"step": "MoCp(CO)2(NO)* → MoCp(CO)(NO)* + CO*", "values": "as above"}, {"step": "MoCp(CO)(NO)* → MoCp(CO)* + NO*", "values": "as above"}, {"step": "MoCp(CO)* → Mo(Cp)* + CO*", "values": "as above"}, {"step": "Mo(Cp)* → Mo(cyclo[CCHCHCHCH])* + H*", "values": "as above"}, {"step": "Mo(cyclo[CCHCHCHCH])* → Mo* + cyclo[CCHCHCHCH]*", "values": "as above"}, {"step": "cyclo[CCHCHCHCH]* → CHCHCHCHC*", "values": "as above"}, {"step": "CHCHCHCHC* → CHCHC* + C2H2*", "values": "as above"}, {"step": "CHCHC* → CHC* + CH*", "values": "as above"}, {"step": "C2H2* → CHC* + H*", "values": "as above"}, {"step": "CHC* → C2* + H*", "times": "2", "values": "as above"}, {"step": "NO* → N* + O*", "values": "as above"}, {"step": "CH* → C* + H*", "values": "as above"}, {"step": "C* + O* → CO*", "values": "as above"}, {"step": "CO* → CO(g)", "times": "3", "values": "as above"}, {"step": "2 H* → H2*", "times": "5/2", "values": "as above"}, {"step": "H2* → H2(g)", "times": "5/2", "values": "as above"}, {"step": "2 N* → N2*", "times": "1/2", "rev-vdW-DF2": [1.49, 1.7, -5.1, -2.0, 0.3], "r²SCAN+rVV10": [1.68, 1.91, -7.3, -3.8, -1.3], "optB88-vdW": [1.53, 1.74, -5.5, -2.3, 0.0], "RPBE": [1.61, 1.84, -6.6, -3.2, -0.8], "bonds_at_the_saddle": "N–N 1.72 Å", "log10_prefactor": 13.0}, {"step": "N2* → N2(g)", "times": "1/2", "rev-vdW-DF2": [1.91, 1.91, -3.3, 0.2, 2.6], "r²SCAN+rVV10": [2.03, 2.03, -4.6, -0.9, 1.7], "optB88-vdW": [1.79, 1.79, -2.1, 1.2, 3.5], "RPBE": [0.99, 0.99, 6.4, 8.2, 9.5], "log10_prefactor": 17.0}, {"step": "Mo* → Mo(s)", "values": "as above"}]}, "by_thermodynamics": {"about": "Each reactant's most favourable overall reaction by itself or with the film, whatever its rate, among the calculated solids and this network's gases, by rev-vdW-DF2's free energy at 300 °C.", "MoCp(CO)2(NO)": {"reaction": "33/2 Mo(s) + MoCp(CO)2(NO)(g) → 7 Mo2C(s) + Mo2N(s) + 3/2 MoO2(s) + 5/2 H2(g)", "electronic energy, and free energy at 200, 300 and 400 °C with each gas at 1 bar, in eV": {"rev-vdW-DF2": [-10.91, -11.78, -11.79, -11.84], "r²SCAN+rVV10": [-10.81, -11.68, -11.7, -11.74], "optB88-vdW": [-10.86, -11.73, -11.75, -11.79], "RPBE": [-6.62, -7.49, -7.5, -7.54]}, "agreement": "The functionals agree on the sign at 300 °C, where they differ by up to 4.29 eV, or 40% of its mean size."}, "O2": {"reaction": "Mo(s) + O2(g) → MoO2(s)", "electronic energy, and free energy at 200, 300 and 400 °C with each gas at 1 bar, in eV": {"rev-vdW-DF2": [-6.27, -5.32, -5.13, -4.94], "r²SCAN+rVV10": [-6.48, -5.53, -5.34, -5.15], "optB88-vdW": [-6.56, -5.61, -5.42, -5.23], "RPBE": [-5.19, -4.23, -4.04, -3.86]}, "agreement": "The functionals agree on the sign at 300 °C, where they differ by up to 1.38 eV, or 28% of its mean size."}, "H2": "none"}, "decomposition_in_the_gas": {"method": "Single points in Gaussian bases in our DFT code, on PBE0-D3(BJ) structures, for the single steps that a search with the learned potential OrbMol-v2 found likeliest. Saddles have transition-state theory's rates, and bonds that break without one a ceiling, from rejoining at every collision. The rates are for 10 Pa of the vapour in 100 Pa of N2, and are forward ones alone, so less is lost where the products rejoin. Surfaces, chains and routes of several steps aren't counted, and can be far faster. Against 5 measured rates of silanes' and aluminium alkyls' eliminations at high pressure, the rates were off by a mean factor of 18.1 in ωB97M-V, 19.8 in PBE0-D3(BJ) and 86.0 in r²SCAN-D4. As free-energy barriers, in ωB97M-V, 8 differences between them of over 0.2 eV (0.68 on average) were 29% off, and 100% had the right sign. So ωB97M-V missed our pass mark (tenfold, with differences under 50% off and 85% right in sign). No transition metal's rate was checked, nor the slowing at low pressure. These rates aren't in the simulation.", "MoCp(CO)2(NO)": {"fastest_at_400_°C": "MoCp(CO)2(NO) → MoCp(CO)(NO) + CO", "log10 of a ceiling on the calculated channels' forward rate per second at 200, 300 and 400 °C": {"ωB97M-V": [-3.8, 0.0, 2.7], "PBE0-D3(BJ)": [-7.1, -2.7, 0.4], "r²SCAN-D4": [-8.1, -3.5, -0.3], "ωB97M(2)": [-5.1, -1.0, 1.8], "CCSD(T)": [-4.5, -0.5, 2.2]}}, "O2": {"fastest_at_400_°C": "O2 → 2 O", "log10 of a ceiling on the calculated channels' forward rate per second at 200, 300 and 400 °C": {"ωB97M-V": [-48.3, -38.7, -32.0], "PBE0-D3(BJ)": [-49.1, -39.4, -32.5], "r²SCAN-D4": [-51.4, -41.2, -34.1], "ωB97M(2)": [-47.9, -38.4, -31.7], "CCSD(T)": [-45.8, -36.6, -30.2]}}, "H2": {"fastest_at_400_°C": "H2 → 2 H", "log10 of a ceiling on the calculated channels' forward rate per second at 200, 300 and 400 °C": {"ωB97M-V": [-39.8, -31.6, -25.8], "PBE0-D3(BJ)": [-38.0, -30.1, -24.5], "r²SCAN-D4": [-39.4, -31.3, -25.6], "ωB97M(2)": [-39.8, -31.6, -25.8], "CCSD(T)": [-40.2, -31.9, -26.1]}}}}, "simulated_growth": {"about": "Simulated every 25 °C. Growth is the metal's atoms a nm² in the last cycle, and counts from 0.15. It's unlimited, as in chemical vapour deposition, if it's over 30 or if a dose of the precursor by itself still deposits over a quarter as much after 200 to 1,900 s of it, on the shared steps, which lack any traps or routes that this cycle's add. That deposit may then still be changing, by tenfold or more. What one reactant deposits otherwise is named at about that share, and etching is a net loss of the metal. Such rates assume an endless supply of gas. Self-limited growth needn't be saturated, since the cycle may clear the residues that stop a reactant by itself. A window is where growth is self-limited, the metal's share of the deposit is within 9 at.% of the film's, the precursor doesn't go on depositing with its residues, and no foreign solid is named. One is named only if it's favoured at the end of every dose (in unlimited growth, of the precursor's), among the elements and the incomplete set of compounds, nearly all binary, that were calculated. The face also has to hold over one atom a nm² of each of its foreign elements, even if only in whole ligands, so a solid may be favoured within a window too. Of several, the one that gains most for each of its atoms is named, though another may be more stable. All four functionals put every checked deposition from a halide, a carbonyl or RuO4 too far uphill, by about half of its enthalpy's mean size, so a lack of growth, or etching, may be false even where they agree.", "doubt": "In the model all sites are alike, and each fragment and top has the best place that was found, so on this face every site can act as the step's edge, and the terraces have no paths of their own. The precursor's carbon has no sink in the model's main runs, so any that stays shuts the face, and limits the growth by assumption. A lack of deposition by the precursor alone, or a window's upper end, is therefore no sign that it's stable. In the other limit, if its carbon can also become graphite with no barrier, which may be too easy, the precursor alone first goes on depositing at 525 °C in rev-vdW-DF2. Only bare C atoms and chains become graphite, so any other fragments can jam the face, and delay that by over 100 K. MoO3 leaves as fast as its vapour pressure in the model allows at 325 to 375 °C in RPBE. That rate is an upper bound, and the pressure can be several powers of ten off, so any etching, onset or end of growth there is unsure. At 175 °C in rev-vdW-DF2; 200 °C in r²SCAN+rVV10; 175 to 250 °C in optB88-vdW the cycles don't settle, but swing, and their mean is given. Such swings need the model's uniform layer, and may not be real. Up to 400 °C the film is etched as MoO3 in only some functionals (350 °C in RPBE), so that may be their error. At 350 °C that gas's vapour pressure is about 1e-16 Pa in rev-vdW-DF2, 1e-20 Pa in r²SCAN+rVV10, 1e-17 Pa in optB88-vdW and 1e-5 Pa in RPBE. Near or below the simulated amounts of C*, N* and O*, DFT's layers rebuild the face or react, so their saturation is unsure, and a real face may go on reacting.", "rev-vdW-DF2": {"outcomes": {"50 to 175 °C": "no growth of Mo, with solid MoO2 favoured", "200 to 275 °C": "self-limited growth, with solid MoO2 favoured", "300 to 650 °C": "self-limited growth"}, "°C": [100, 150, 200, 250, 300, 350, 400], "Mo in a cycle": [0, 0.012, 0.32, 2.0, 4.5, 4.7, 4.5], "Mo from the precursor alone, with no sink for its carbon": [0.0052, 0, 0, 0.0078, 0.018, 0, 0], "Mo from the precursor alone, if its residues can form solids, and its carbon graphite, with no barrier": [0.0062, 0.0081, 0.023, 0, 0, 0, 0], "still_changing_in_the_last_cycle": "150 °C", "earlier_cycles_that_did_grow_where_the_last_doesn't,_if_ten_or_more": {"150 °C": 20}, "where_the_layer_swings_from_cycle_to_cycle_so_that_the_last_ones'_mean_is_given": "175 °C", "C left in broken ligands by its first dose": [5.2, 10, 9.6, 9.4, 9.2, 10, 12], "at_175_°C_where_the_cycles_give_no_growth": {"left_on_each_nm2": {"O*": 22, "N*": 14, "H*": 5.5, "NO*": 0.13}}}, "r²SCAN+rVV10": {"outcomes": {"50 to 200 °C": "no growth of Mo, with solid MoO2 favoured", "225 to 350 °C": "self-limited growth, with solid MoO2 favoured", "375 to 650 °C": "self-limited growth"}, "°C": [100, 150, 200, 250, 300, 350, 400], "Mo in a cycle": [0, 0.017, 0.065, 0.61, 3.4, 5.3, 5.2], "Mo from the precursor alone, with no sink for its carbon": [0, 0.021, 0, 0, 0, 0.018, 0], "Mo from the precursor alone, if its residues can form solids, and its carbon graphite, with no barrier": [0, 0.028, 0.01, 0.026, 0.014, 0.011, 0.016], "still_changing_in_the_last_cycle": "150 to 175 °C", "earlier_cycles_that_did_grow_where_the_last_doesn't,_if_ten_or_more": {"175 °C": 27}, "where_the_layer_swings_from_cycle_to_cycle_so_that_the_last_ones'_mean_is_given": "200 °C", "C left in broken ligands by its first dose": [5.7, 7.0, 10, 9.6, 9.5, 9.8, 10], "at_200_°C_where_the_cycles_give_no_growth": {"left_on_each_nm2": {"O*": 22, "N*": 14, "H*": 8.4}}}, "optB88-vdW": {"outcomes": {"50 to 200 °C": "no growth of Mo, with solid MoO2 favoured", "225 to 300 °C": "self-limited growth, with solid MoO2 favoured", "325 to 650 °C": "self-limited growth"}, "°C": [100, 150, 200, 250, 300, 350, 400], "Mo in a cycle": [0, 0, 0.12, 0.5, 4.8, 5.0, 5.0], "Mo from the precursor alone, with no sink for its carbon": [0.013, 0, 0, 0.0066, 0.013, 0, 0], "Mo from the precursor alone, if its residues can form solids, and its carbon graphite, with no barrier": [0.015, 0, 0, 0.021, 0.0089, 0.035, 0.03], "where_the_layer_swings_from_cycle_to_cycle_so_that_the_last_ones'_mean_is_given": "175 to 250 °C", "C left in broken ligands by its first dose": [5.7, 10, 9.4, 9.4, 8.9, 9.7, 11], "at_200_°C_where_the_cycles_give_no_growth": {"left_on_each_nm2": {"O*": 21, "N*": 13, "H*": 1.1, "CHCHC*": 0.27}}}, "RPBE": {"outcomes": {"50 to 225 °C": "no growth of Mo, with solid Mo4O11 favoured", "250 to 275 °C": "self-limited growth, with solid Mo4O11 favoured", "300 °C": "no growth of Mo, with solid Mo4O11 favoured", "325 °C": "self-limited growth", "350 °C": "etching", "375 to 400 °C": "no growth of Mo", "425 to 500 °C": "etching", "525 °C": "no growth of Mo", "550 to 650 °C": "self-limited growth"}, "°C": [100, 150, 200, 250, 300, 350, 400], "Mo in a cycle": [0.013, 0, 0.019, 0.23, 0.056, -0.34, 0.044], "Mo from the precursor alone, with no sink for its carbon": [0, 0, 0, 0, 0.016, 0, 0], "Mo from the precursor alone, if its residues can form solids, and its carbon graphite, with no barrier": [0, 0, 0, 0, 0.027, 0.025, 0.63], "still_changing_in_the_last_cycle": "275 to 300 °C", "earlier_cycles_that_did_grow_where_the_last_doesn't,_if_ten_or_more": {"150 °C": 11, "225 °C": 11, "300 °C": 35}, "C left in broken ligands by its first dose": [1.1, 2.2, 3.0, 3.6, 4.1, 6.4, 8.0], "at_225_°C_where_the_cycles_give_no_growth": {"left_on_each_nm2": {"N*": 7.9, "MoO3*": 3.7, "O*": 1.9, "MoO(Cp)*": 0.18}, "most_limiting_step": "2 N* → N2*, in the dose and purge of MoCp(CO)2(NO). Its barrier on the bare face is 1.84 eV. Made ten times faster both ways, it raises the growth a few cycles later from 0.08 to 0.29, the most of 43 tried that pile up no residue. Over the last 20 of 200 more cycles the mean growth is 0.24 with that haste, and 0.079 without."}}, "rev-vdW-DF2, if every adsorbate crowds every other": {"50 to 75 °C": "no growth of Mo, with solid MoO2 favoured", "100 to 200 °C": "no growth of Mo, with solid C favoured", "225 to 350 °C": "no growth of Mo, with solid MoO2 favoured", "375 °C": "no growth of Mo, with solid MoO2 favoured; the precursor by itself deposits more if its residues can form MoC", "400 °C": "self-limited growth", "425 to 650 °C": "no growth of Mo, with solid MoO2 favoured; the precursor by itself deposits more if its residues can form MoC"}}, "one_simulated_cycle": {"about": "Cycle 5 of rev-vdW-DF2's simulation at 350 °C, on each nm². Only the largest amounts are given.", "doses": [{"dose": "MoCp(CO)2(NO)", "gases_given_off_less_taken_up": {"CO(g)": 15, "H2(g)": 11, "MoCp(CO)2(NO)(g)": -4.7, "CO2(g)": 2.9, "HCN(g)": 1.8, "N2(g)": 1.5, "CpH(g)": 0.0056}, "left_after_its_purge": {"O*": 13, "C2*": 5.6, "C*": 1.6, "MoO2*": 0.23, "N*": 0.18}}, {"dose": "O2", "gases_given_off_less_taken_up": {"O2(g)": -17, "CO2(g)": 12, "CO(g)": 0.98}, "left_after_its_purge": {"O*": 21, "MoO3*": 0.23, "N*": 0.21}}, {"dose": "H2", "gases_given_off_less_taken_up": {"H2(g)": -1.4, "H2O(g)": 1.4}, "left_after_its_purge": {"O*": 19, "MoO3*": 0.22, "N*": 0.21}}]}, "simulated_window_up_to_400_°C": {"rev-vdW-DF2": "300 to 400 °C", "r²SCAN+rVV10": "375 to 400 °C", "optB88-vdW": "325 to 400 °C", "RPBE": "325 °C", "agreement": "All have one, but no temperature is in all of them.", "rev-vdW-DF2, if every adsorbate crowds every other": "400 °C", "what the precursor's own deposition leaves of each window if its carbon can also become graphite with no barrier": {"rev-vdW-DF2": "300 to 400 °C", "r²SCAN+rVV10": "375 to 400 °C", "optB88-vdW": "325 to 400 °C", "RPBE": "325 °C"}, "caveat": "Within rev-vdW-DF2's window, a long dose of the precursor by itself favours solid C. It might go on decomposing on that solid, which the model can't show, so a real window may end far lower.", "solids_within_a_cycle": "At 350 °C rev-vdW-DF2 favours solid C after MoCp(CO)2(NO), by 0.80 eV an atom; and MoO2 after O2, by 1.55 eV an atom; and MoO2 after H2, by 0.41 eV an atom. The model keeps such atoms on top, for another dose to remove, so a real film may be less pure, or that solid.", "self-limited growth, without the window's other conditions": {"rev-vdW-DF2": "200 to 400 °C", "r²SCAN+rVV10": "225 to 400 °C", "optB88-vdW": "225 to 400 °C", "RPBE": "250 to 275 and 325 °C"}}}